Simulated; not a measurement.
{"formula": "Ir2Zn3", "space_group": "C2/m", "property": "orbital make-up of the electronic states", "method": {"name": "r²SCAN, with Löwdin's projections of the states", "program": "our DFT code", "known_error": "In our tests on 61 crystals, our DFT code and VASP agreed within 0.05 eV on a centre and 1 point on a share nine times in ten, but another choice of orbitals often changes a share by 10 to 60% of itself, and typically moves a centre by 0.1 eV, or by 0.3 for an early metal's d and 0.7 for a metal's p."}, "notes": ["Our DFT code projects the states on free atoms' orbitals, made orthogonal by Löwdin's method, and our own script averages over energy, so counts and shares are approximate.", "A shell's centre is the mean energy of the middle 80% of its filled states, over all its element's atoms, and its marks are the means around their 10% and 90% points. Its count includes its share of the bonds, so a formally empty shell has one too.", "In our tests against measurement (in arXiv:1505.05245 and arXiv:2007.11150), r²SCAN put the d states of Zn and Cd 1.6 to 3.2 eV too high.", "Energies are from the Fermi level, and states are counted down to −12 eV, or −17 for Zn 3d. A shell may have gaps between its marks, so its centre is a mean and needn't be a level. Weight in a distant band can pull a mark far out, and the centre too.", "Densities of states are of both spins, and are converged to about 5%, except beside narrow peaks and in dips. Those at the Fermi level are averaged over about 0.1 eV, so beside a steep edge they take in its tail.", "The rest of the states lies in shells that aren't named, such as most elements' outer s, or in no orbital, as between the atoms. Most metals' empty p shells aren't projected on, so their neighbours' counts and shares take in part of that weight.", "These states are calculated without spin–orbit coupling, which would split Ir 5d."], "structure": {"cell": {"a": 8.61, "b": 2.796, "c": 6.68, "beta": 120.21}, "sites": [["Ir", "4i", 0.2071, 0, 0.8078], ["Zn", "2a", 0, 0, 0], ["Zn", "4i", 0.3975, 0, 0.5843]], "relaxed_in": "r²SCAN", "starting_structure": "a calculated one from the Alexandria database"}, "values": {"filled_shells": {"Ir 5d": {"electrons_per_atom": 8.4, "centre_eV": -2.86, "lower_mark_eV": -5.9, "upper_mark_eV": -0.7}, "Zn 3d": {"electrons_per_atom": 10.0, "centre_eV": -7.48, "lower_mark_eV": -8.1, "upper_mark_eV": -6.6}}, "states_at_the_fermi_level_per_eV_per_atom": 0.42, "mean_states_per_eV_per_atom_in_ranges_from_the_fermi_level": {"−1.5 to 0 eV": 0.68, "−0.3 to 0 eV": 0.53, "0 to 0.3 eV": 0.4, "0 to 1.5 eV": 0.36}, "shares_at_the_fermi_level_percent": {"Ir 5d": 60, "Zn 3d": 2, "the rest": 38}, "states_at_the_fermi_level_per_eV_per_atom_of_its_element": {"Ir 5d": 0.64, "Zn 3d": 0.014}}, "ground_state": {"method": "r²SCAN", "program": "our DFT code", "energy_above_hull_meV_per_atom": 92, "magnetic_order": "none"}, "notes_on_the_results": {"notes": ["Within 1.5 eV of the Fermi level the density of states, per eV and atom and averaged over about 0.1 eV, is highest (0.90) at −1.10 eV. Within 1.5 eV of the Fermi level it is lowest (0.31) at the upper end of that range."]}, "run_times": {"this_property": ["Our DFT code, r²SCAN single point with density of states (5 atoms, 14×14×14 k-mesh, 26×26×26 k-mesh for the density of states): 50 s on 16 vCPUs (AMD EPYC)."]}}